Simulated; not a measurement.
{"formula": "Rb3Bi2PuTe6", "space_group": "C2/m", "property": "relaxed structure and formation energy", "method": {"name": "r²SCAN+rVV10", "program": "dft", "known_error": "On compounds of Pa to Cm in our tests, with or without rVV10, it missed over 50 measured formation enthalpies by 0.07 to 0.08 eV per atom and 147 volumes by 2.2% on average."}, "notes": ["A learned potential took the relaxation's first steps, and DFT finished it. No distortion of lower symmetry was looked for, except any that an order of spins or orbitals brings, so the crystal may be unstable against one.", "The values with spin–orbit coupling rest on a further run, with no atom moved and the spins started along c. All the others leave it out. With Pa to Cm we haven't tested the coupling's effect on the formation energy against measurement, and it can differ much between functionals and between programs.", "The hull is built from a list of measured and predicted phases of these elements, in the same method. Most of those were relaxed by a learned potential and then loosely by DFT, which in a few left the potential's cell as it was.", "In our tests the cohesive energies of Th to Cm missed by up to 1 eV per atom.", "Without spin–orbit coupling, which lowers free atoms of Tl, Pb, Bi and Po, the cohesive energy is too high.", "The density takes Pu's mass number as 244.", "A label such as Rb1 counts that element's sites, in the structure's order.", "The formation energy is relative to bcc Rb, rhombohedral Bi, distorted δ-Pu (not its usual form, antiferromagnetic in r²SCAN+rVV10, unlike the real metal) and trigonal Te.", "Our list of phases has no other structure of this formula, so none was compared.", "A partly filled 5f shell has several states in r²SCAN, and a calculation can end in one that is up to 0.1 eV per atom above the lowest, with another gap and another ranking of the magnetic orders.", "The moments on plutonium are the spins alone, without the orbital moment, which opposes the spin and is usually as large or larger. The real moments on plutonium, and their order, may be quite different, or they may vanish. With five 5f electrons plutonium's real moment is about 1 μB at most, and with six it is zero, so a larger spin here doesn't mean a larger real moment.", "Plutonium has no stable isotope, so this crystal is radioactive.", "Its gap is called direct or indirect in the zone of the magnetic cell, which is twice as large as the crystal's primitive cell and folds its bands.", "Its band edges weren't searched for again with spin–orbit coupling, so its gap with that may be too wide. Its two gaps alone don't show whether spin–orbit coupling has inverted the bands.", "With moments on an open 5f shell, the gap in r²SCAN+rVV10 was typically one to two thirds of HSE06's in our tests, both without spin–orbit coupling, which may narrow them.", "With spin–orbit coupling a gap in r²SCAN+rVV10 is usually too narrow, unless the bands are inverted, so it needn't be nearer the real one than the gap without.", "r²SCAN+rVV10 can choose the wrong magnetic order, or give one to a crystal that really has none."], "caution": "Some of these results are doubtful; see the notes after them.", "structure": {"cell": {"a": 7.946, "b": 13.751, "c": 8.85, "beta": 107.5}, "sites": [["Rb", "2a", 0, 0, 0], ["Rb", "4g", 0, 0.3327, 0], ["Bi", "4h", 0, 0.1668, 0.5], ["Pu", "2d", 0, 0.5, 0.5], ["Te", "4i", 0.2338, 0, 0.7063], ["Te", "8j", 0.2355, 0.333, 0.7043]], "relaxed_in": "r²SCAN+rVV10", "before_relaxation": {"source": "a calculated one from the Alexandria database", "space_group": "C2/m", "cell": {"a": 8.046, "b": 13.951, "c": 8.951, "beta": 107.47}, "sites": [["Rb", "2a", 0, 0, 0], ["Rb", "4g", 0, 0.3317, 0], ["Bi", "4h", 0, 0.1663, 0.5], ["Pu", "2d", 0, 0.5, 0.5], ["Te", "4i", 0.2347, 0, 0.7017], ["Te", "8j", 0.233, 0.3336, 0.7007]]}}, "values": {"formation_energy_eV_per_atom": -0.967, "energy_above_hull_meV_per_atom": 2, "cohesive_energy_eV_per_atom": 3.16, "band_gap_eV": 1.0, "gap_is_direct": true, "least_direct_gap_eV": 1.0, "density_g_per_cm3": 6.06, "volume_Å3_per_atom": 38.43, "magnetic_order": "antiferromagnetic", "kind_of_order_is_decided_in_this_method": false, "net_moment_μB_per_formula_unit": 0.0, "formation_energy_with_spin_orbit_eV_per_atom": -0.913, "band_gap_with_spin_orbit_eV": 0.71, "dimensions_of_bonding": 3, "is_polar": false, "nearest_neighbours_Å": {"Bi–Te": 3.16, "Pu–Te": 3.16, "Rb–Te": 3.62}, "neighbours": {"Rb1": "6 Te (2 at 3.62 and 4 at 3.64 Å) [RbTe₆ octahedron, angles 78 to 102°]", "Rb2": "6 Te (2 at 3.63, 2 at 3.64 and 2 at 3.65 Å) [RbTe₆ octahedron, angles 78 to 102°]", "Bi": "6 Te at 3.16 Å [BiTe₆ octahedron, angles 87 to 93°]", "Pu": "6 Te (4 at 3.16 and 2 at 3.18 Å) [PuTe₆ octahedron, angles 87 to 93°]", "Te1": "2 Bi at 3.16 Å, 1 Pu at 3.18 Å and 3 Rb (1 at 3.62 and 2 at 3.64 Å)", "Te2": "2 Bi at 3.16 Å, 1 Pu at 3.16 Å and 3 Rb (1 at 3.63, 1 at 3.64 and 1 at 3.65 Å)"}, "lowest_mixture_of_other_formulas": [{"formula": "RbBiTe2", "space_group": "R-3m", "share_of_atoms": 0.667, "formation_energy_eV_per_atom": -0.727, "structure_is_by_analogy": true}, {"formula": "RbPuTe2", "space_group": "R-3m", "share_of_atoms": 0.333, "formation_energy_eV_per_atom": -1.453, "structure_is_by_analogy": true}], "energy_above_that_mixture_meV_per_atom": 2}, "notes_on_the_results": {"notes": ["Through its 6 Te, Bi shares edges with 3 Bi and 3 Pu. Through its 6 Te, Pu shares edges with 6 Bi. That count leaves out Rb.", "The magnetic order is undecided, since the orders that were compared may have ended in different structures or states.", "A run with spin–orbit coupling can settle in several states, so it was started both afresh and from the saved density of a run without the coupling. The two ended 4 meV per Pu atom apart, which is too close to rank. The values with the coupling are those of the start from the density, and the fresh start had a gap of 0.63 eV. These starts can't rule out a still lower state. Each run that read the density was on the DFT code, and its time includes a repeat of the run that saved it."]}, "run_times": {"relaxation_and_ground_state": ["The learned potential PET-OMat, first guess at the structure, which DFT may not use (12 atoms): 10 s on 4 vCPUs (AMD EPYC).", "r²SCAN+rVV10 single point, 5 runs (12 atoms, spin-polarised): from 3.6 min (24 k-points, light settings) to 12 min (3×3×3 k-mesh) on 4 vCPUs (Intel Xeon), summing to 28 min.", "r²SCAN+rVV10 single point, 8 runs (spin-polarised, light settings): from 50 s (12 atoms, 36 k-points) to 6.8 min (24 atoms, 18 k-points) on 16 vCPUs, summing to 21 min.", "r²SCAN+rVV10 single point (48 atoms, 12 k-points, spin-polarised, light settings): 14 min on 32 vCPUs (Intel Xeon).", "r²SCAN+rVV10 relaxation, 6 runs (spin-polarised): from 2.5 min (12 atoms, 3×3×3 k-mesh, 6 steps) to 25 min (24 atoms, 80 k-points, 2 steps) on 16 vCPUs, summing to 54 min.", "r²SCAN+rVV10 relaxation, 2 runs (spin-polarised, 2 steps): 26 min (24 atoms, 80 k-points) and 2.0 h (48 atoms, 40 k-points) on 32 vCPUs (Intel Xeon).", "r²SCAN+rVV10 relaxation, with its SCF unconverged, 2 runs (spin-polarised): 14 min (24 atoms, 80 k-points) and 2.8 h (48 atoms, 40 k-points) on 16 vCPUs (Intel Xeon).", "r²SCAN+rVV10 single point with band energies, 2 runs (24 atoms, 80 k-points, spin-polarised): 9.0 min (bands at 22 k-points) and 15 min (bands at 48 k-points) on 32 vCPUs (Intel Xeon).", "r²SCAN+rVV10 single point with band energies (24 atoms, 8 k-points, bands at 11 k-points, spin-polarised): 2.8 min on 16 vCPUs (Intel Xeon).", "r²SCAN+rVV10+SOC single point with band energies, 2 runs (24 atoms, 8 k-points, bands at 11 k-points): 14 to 15 min each on 16 vCPUs.", "Together these used 176 vCPU-hours."]}}